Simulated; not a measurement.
{"formula": "SrYb2O4", "space_group": "Pnma", "property": "refractive index and optical absorption", "method": {"name": "r²SCAN by independent particles, moved to HSE06's gap, without excitons, local fields, phonons or spin–orbit coupling", "program": "dft", "known_error": "We have no test on compounds of ytterbium, and in our tests on 54 other crystals with direct gaps over 1.2 eV, it missed the refractive index measured below the gap by 3% on average."}, "notes": ["Spin–orbit coupling, which is left out, splits a partly filled f shell, and may change the gap and this spectrum markedly.", "The onsets share the error of HSE06's gap. We have no test on such magnets, and in our tests on 44 magnetic insulators of 3d metals HSE06 missed the measured gap by 0.7 eV on average.", "The remaining notes are on the crystal's structure and ground state.", "r²SCAN binds trivalent Yb too weakly, by about 0.6 eV for each Yb atom beyond its usual error, and divalent YbCl₂ by 0.4, in our tests against measurement. It also puts Yb's filled 4f levels too high, which narrows the gap of a compound of divalent Yb or closes it.", "The ground state's band edges weren't searched for again with spin–orbit coupling, so its gap with that may be too wide. The ground state's two gaps alone don't show whether spin–orbit coupling has inverted the bands.", "Beside the open 4f shell of trivalent Ce, Eu or Yb, the gap in r²SCAN usually opens at the 4f levels, and was 4 to 8 times too narrow in our tests on five oxides.", "With spin–orbit coupling a gap in r²SCAN is usually too narrow, unless the bands are inverted, so it needn't be nearer the real one than the gap without.", "r²SCAN can choose the wrong magnetic order, or give one to a crystal that really has none."], "caution": "Some of these results are doubtful; see the notes after them.", "values": {"refractive_index_at_long_wavelengths": 1.84, "electronic_permittivity": 3.38, "refractive_index_at_589_nm": 1.86, "refractive_index_at_589_nm_by_polarisation": {"along a": 1.84, "along b": 1.87, "along c": 1.87}, "birefringence_at_long_wavelengths": 0.032, "birefringence_at_589_nm": 0.033, "abbe_number": 56, "onset_of_direct_absorption_at_1_per_μm_eV": 4.71, "onset_above_band_gap_eV": 0.17, "onset_of_direct_absorption_at_10_per_μm_eV": 4.93, "direct_absorption_at_589_nm_per_μm": 0, "efficiency_of_an_ideal_solar_cell_0.5_μm_thick_by_direct_absorption_percent": 0.0}, "structure": {"cell": {"a": 9.946, "b": 3.354, "c": 11.777}, "sites": [["Sr", "4c", 0.2464, 0.25, 0.1509], ["Yb", "4c", 0.074, 0.25, 0.3877], ["Yb", "4c", 0.079, 0.25, 0.8912], ["O", "4c", 0.0751, 0.25, 0.5757], ["O", "4c", 0.2909, 0.25, 0.8269], ["O", "4c", 0.3771, 0.25, 0.5196], ["O", "4c", 0.4802, 0.25, 0.2834]], "relaxed_in": "r²SCAN", "starting_structure": "a measured one from the Crystallography Open Database"}, "ground_state": {"method": "r²SCAN", "program": "dft", "energy_above_hull_meV_per_atom": 0, "magnetic_order": "ferromagnetic", "kind_of_order_is_decided_in_this_method": false}, "notes_on_the_results": {"notes": ["The shift to HSE06's gap, of 4.03 eV, is probably set by d or f levels. It would then be false for the other transitions, and this spectrum far from the real one.", "Every transition is moved up by 4.03 eV, which makes the least direct gap 4.59 eV, as in HSE06. The band gap in HSE06 is 4.54 eV, and without phonons nothing is absorbed between the two.", "The transition across r²SCAN's least direct gap, at Γ, is forbidden or nearly so: its Kane energy 2|p|²/m is under 0.01 eV. No transition at that point up to 3.0 eV higher has a mean Kane energy of 1 eV.", "The polarisations' onsets lie close together: their spread, from where one reaches 1 per μm to where all do, is 0.05 eV.", "Up to 12 eV, the mean ε₂, smoothed by 0.1 eV, has peaks of 1.1 at 5.2 eV, 0.65 at 6.6 eV and 0.77 at 7.4 eV.", "The shift exceeds the gap that it corrects, so the strength of the absorption near the edge is uncertain. Where that absorption is strong, the index is uncertain too, even at long wavelengths. In a magnet one shift for all transitions is crude, and those within an ion's own shell, which colour many such crystals, are missing. r²SCAN misplaces the f levels of Yb, so the transitions from or to them are unreliable.", "The remaining notes are on the crystal's structure and ground state.", "The magnetic order is undecided, since the lowest states are too close to rank with confidence."]}, "run_times": {"this_property": ["HSE06 single point with band energies (28 atoms, 24 k-points, bands at 5 k-points, spin-polarised): 34 min on 16 vCPUs (AMD EPYC).", "r²SCAN single point with independent-particle optics, 2 runs (28 atoms, 96 k-points, spin-polarised): 8.8 min (1 k-point for the optics, 96 empty bands) and 20 min (144 empty bands, k·p interpolation between the k-points) on 32 vCPUs (AMD EPYC).", "r²SCAN single point with independent-particle optics, with its SCF unconverged (28 atoms, 96 k-points, 1 k-point for the optics, 96 empty bands, spin-polarised): 5.8 min on 16 vCPUs (AMD EPYC).", "Together these used 26 vCPU-hours."]}}